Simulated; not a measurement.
{"formula": "Mg14TiZn", "space_group": "P-6m2", "property": "Bader charges", "method": {"name": "r²SCAN, with Bader's analysis of the density", "program": "our DFT code", "known_error": "In our tests on over 100 crystals, our DFT code's and VASP's mean charges of an element differed by 0.01 e in the median, and by about 0.3 e at most, in perchlorates, where our DFT code's match a calculation with all the electrons."}, "notes": ["Sites are numbered by element in the order of the structure's list, and are given only where an element's atoms differ by 0.05 e or more.", "A range is over the atoms of one site, which the magnetic order or its distortion makes unlike.", "A Bader charge is not an oxidation state: in a salt it's usually smaller, and in an alloy it also counts how the atoms share the space.", "Our own script averages the atoms' charges, and gives any maximum of the density on a bond between two like atoms of a non-metal or metalloid to those atoms.", "Electrons between the atoms, as in an electride, count as an atom's unless the density has a maximum there.", "The remaining notes are on the crystal's structure and ground state.", "r²SCAN can give a metal moments that are too large, or that the real one lacks, and can choose the wrong order."], "caution": "The crystal's structure or ground state is in some doubt; see the notes after the results.", "values": {"mean_charges_e": {"Mg": 0.53, "Ti": -4.71, "Zn": -2.38}, "charges_of_unlike_sites_e": {"Mg1": -0.25, "Mg2": {"from": 0.71, "to": 0.89}, "Mg3": {"from": -0.15, "to": 0.05}, "Mg4": 0.92}, "mean_basin_volumes_Å3": {"Mg": 16.6, "Ti": 66.8, "Zn": 41.4}, "electrons_outside_the_atoms_per_formula_unit": 0.35}, "structure": {"cell": {"a": 6.293, "c": 10.029}, "sites": [["Mg", "2g", 0, 0, 0.245], ["Mg", "3j", 0.8305, 0.1695, 0], ["Mg", "3k", 0.8349, 0.1651, 0.5], ["Mg", "6n", 0.4951, 0.5049, 0.2529], ["Ti", "1c", "1/3", "2/3", 0], ["Zn", "1d", "1/3", "2/3", 0.5]], "relaxed_in": "r²SCAN", "starting_structure": "a calculated one from the Alexandria database"}, "ground_state": {"method": "r²SCAN", "program": "our DFT code", "energy_above_hull_meV_per_atom": 70, "magnetic_order": "antiferromagnetic"}, "notes_on_the_results": {"notes": ["The density has maxima away from the nuclei, whose 0.35 electrons per formula unit belong to no atom.", "The remaining notes are on the crystal's structure and ground state.", "A non-collinear magnetic order, of which none was calculated, is likely to be lower.", "In its magnetic order, a distortion strains the crystal by up to 0.3% and shifts atoms by up to 0.01 Å, which is averaged out in the structure that is given."]}, "run_times": {"this_property": ["Our DFT code, r²SCAN single point with Bader charges (32 atoms, 324 k-points, spin-polarised): 11 min on 16 vCPUs (Intel Xeon)."]}}